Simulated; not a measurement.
{"formula": "NaMnF3", "space_group": "R3c", "property": "altermagnetism and spin splitting", "method": {"name": "r²SCAN+U (U = 1.7 eV on Mn)", "program": "dft", "known_error": "Its classing of a given order agreed with a second analysis for all 137 antiferromagnets in our tests, and r²SCAN overstated the largest splitting by 40% in the one metal that we set against photoemission (Yang et al., arXiv:2405.12575)."}, "notes": ["In the calculated order, spins are opposed in all of the Mn–Mn pairs at 4.03 Å and in none at 5.59 Å. The real crystal's pattern can be another.", "The remaining notes are on the crystal's structure and ground state.", "In our tests on five chlorides and bromides, the gap in r²SCAN with a U was up to 1.5 eV too narrow. We have tested no fluoride, whose gap may be several eV too narrow.", "r²SCAN+U can choose the wrong magnetic order, or give one to a crystal that really has none."], "values": {"is_altermagnet": true, "largest_spin_moment_within_a_sphere_μB": 4.24, "wave_type": "g", "mean_splitting_in_the_top_1_eV_of_filled_states_eV": 0.005, "mean_splitting_in_the_bottom_1_eV_of_empty_states_eV": 0.006, "largest_splitting_in_those_filled_states_eV": 0.022, "is_clearly_below_other_sorts_of_order": true, "best_other_order_less_best_altermagnet_meV_per_magnetic_atom": 7.0}, "structure": {"cell": {"a": 5.587, "c": 14.459}, "sites": [["Na", "6a", 0, 0, 0], ["Mn", "6a", 0, 0, 0.2147], ["F", "18b", 0.0593, 0.353, 0.2852]], "relaxed_in": "r²SCAN+U (U = 1.7 eV on Mn)", "starting_structure": "a calculated one from the Open Quantum Materials Database"}, "ground_state": {"method": "r²SCAN+U", "program": "dft", "energy_above_hull_meV_per_atom": 0, "magnetic_order": "antiferromagnetic"}, "notes_on_the_results": {"notes": ["It is an altermagnet, of g-wave type. No translation or inversion takes one spin's atoms to the other's, but a glide reflection does. So the two spins' bands are split, with a sign that changes across four surfaces through Γ. Of the orders that were searched, the best that isn't an altermagnet lies 7 meV per Mn higher. That compares the best order of each sort on the structure and k-points of the search's rougher runs, and so leaves out what each gains by relaxing. An order that alternates from cell to cell is no altermagnet. For each of the 3 distinct ways to double the cell, the one that is most like this order was also run, with no atom moved from this order's own relaxed structure. The lowest of those, which alternates across the (012) planes, lies 7 meV per Mn higher. The energy that is given for the best other order counts the lowest of the doubled cells too.", "The splittings leave out spin–orbit coupling, and are between each band and the same band of the other spin at its k-point. A mean splitting is over a mesh of 1,009 k-points that is skewed to keep off the planes where symmetry allows no splitting. The largest splitting found in the top 1 eV of the filled states is 0.022 eV, between −0.11 and −0.09 eV from the valence top, at a point near k = (0.17, 0.26, 0.63). Bands are paired in order of energy, which understates a splitting where they cross. Here k is in the reciprocal axes of the conventional cell."]}, "run_times": {"this_property": ["r²SCAN+U single point with band energies (10 atoms, 7×7×7 k-mesh, bands at 504 k-points, spin-polarised): 43 s on 16 vCPUs (Intel Xeon).", "r²SCAN+U single point (10 atoms, 200 k-points, spin-polarised): 13 s on 4 vCPUs (AMD EPYC).", "r²SCAN+U single point, 3 runs (20 atoms, 100 k-points, spin-polarised): 12 to 61 s each on 16 vCPUs (Intel Xeon), summing to 92 s.", "Together these used 37 vCPU-minutes."]}}